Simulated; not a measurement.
{"formula": "Hg2Ge2AsP3", "space_group": "C2", "property": "infrared spectrum", "method": {"name": "r²SCAN, from the harmonic vibrations at Γ and the Born charges", "program": "dft", "known_error": "In our tests of r²SCAN on 200 measured infrared and Raman lines of 41 crystals, half of the frequencies were within 1.6% and nine in ten within 7%, soft ones worst, but no intensity was compared with a measurement."}, "notes": ["By symmetry, the optical modes are 10A + 11B, seen in both Raman and infrared spectra.", "Only a few kinds of bond are examined in naming a mode's motion, so it may also stretch others.", "The lines are at their harmonic, transverse frequencies. Stability away from Γ wasn't calculated. Intensities are areas, averaged over directions and for a mole of the formula as it's written. A relative one has the largest as 100. Brackets give the direction of the field that is absorbed. Only the main shares of the kinetic energy are given.", "The remaining notes are on the crystal's structure and ground state.", "The ground state's two gaps alone don't show whether spin–orbit coupling has inverted the bands."], "caution": "Some of these results are doubtful; see the notes after them.", "values": {"infrared_active_lines": 21, "strongest_line_cm-1": null}, "structure": {"cell": {"a": 12.421, "b": 5.773, "c": 5.803, "beta": 117.37}, "sites": [["Hg", "4c", 0.1303, 0, 0.8684], ["Ge", "4c", 0.1263, 0.4854, 0.38], ["As", "2a", 0, 0.7164, 0], ["P", "2b", 0, 0.2701, 0.5], ["P", "4c", 0.2494, 0.2365, 0.282]], "relaxed_in": "r²SCAN", "starting_structure": "a calculated one from the Open Quantum Materials Database"}, "ground_state": {"method": "r²SCAN", "program": "dft", "energy_above_hull_meV_per_atom": 22, "magnetic_order": "none"}, "notes_on_the_results": {"notes": ["In r²SCAN the gap is only 0.09 eV, under our limit of 0.1 eV, below which the response to a field may not be converged. So the spectrum's numbers are only as calculated, and none but the number of lines counts as a value.", "The second strongest line, at 274 cm⁻¹, is 86% as strong as the strongest, so a small error could make them change places.", "The Born charges, as means over directions and each element's atoms, are 2.57 for Hg, 2.13 for Ge, −1.99 for As and −2.47 for P.", "The highest longitudinal wave lies at 380 cm⁻¹.", "Spin–orbit coupling may invert the bands, and these values, which leave it out, could then be far off.", "The remaining notes are on the crystal's structure and ground state.", "In r²SCAN, a gap as narrow as this crystal's is often half the real one, or less."]}, "run_times": {"this_property": ["r²SCAN DFPT Γ-point phonons, permittivity and Born charges with their ground state (8 atoms, 200 k-points, 7×7×7 k-mesh for the density and further k-points of its own for the field's response): 8.9 min on 4 vCPUs (AMD EPYC 9R45)."]}}